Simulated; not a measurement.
{"formula": "CsMo2O3(PO4)2", "space_group": "P2_1/c", "property": "effective masses", "method": {"name": "r²SCAN+U without spin–orbit coupling or phonons, as the bare bands' conductivity masses, averaged over each edge's carriers at 300 K", "program": "The DFT code and BoltzTraP2 26.3.1"}, "notes": ["A carrier's mass is the harmonic mean over directions.", "The distance to the next band is the least at one k-point, among the states within 0.1 eV of the edge.", "The moments are held in their order, which a real crystal may have lost at 300 K. Another order, even of nearly the same energy, can halve or double a heavy mass.", "Values are capped at 50 mₑ. A heavier mass is only rough, and the interpolation's noise can make it far too light.", "These masses can depend strongly on the U, and with the same U two codes differed by a quarter in one of our tests. Real carriers in such a crystal may hop as small polarons, which are left out.", "Coordinates of k are in the reciprocal axes of the conventional cell.", "The remaining notes are on the crystal's structure and ground state.", "The gap in r²SCAN+U may be too narrow, but a U on Mo or W can also open a gap in a crystal that is really a metal.", "r²SCAN+U can choose the wrong magnetic order, or give one to a crystal that really has none.", "A U can give moments to a compound with one d electron that really has none, as it does the metal SrVO₃, and VO₂, whose ions really pair."], "caution": "Some of these results are doubtful; see the notes after them.", "values": {"electron_mass_mₑ": 11, "electron_masses_by_direction_mₑ": {"along c": 4.1, "along b": 47, "normal to the bc plane": "over 50"}, "electron_density_of_states_mass_mₑ": 13, "effective_density_of_conduction_states_at_300_K_per_cm3": 1.1e+21, "conduction_bottom_at": "zone-boundary point k = (0.5, 0, 0)", "distance_to_the_next_conduction_band_of_its_spin_eV": 0.0, "hole_mass_mₑ": 16, "hole_masses_by_direction_mₑ": {"along b": 5.6, "along c": "over 50", "normal to the bc plane": "over 50"}, "hole_density_of_states_mass_mₑ": 10, "effective_density_of_valence_states_at_300_K_per_cm3": 8.4e+20, "valence_top_at": "zone-boundary point k = (0.5, 0, −0.5)", "distance_to_the_next_valence_band_of_its_spin_eV": 0.0}, "structure": {"cell": {"a": 10.187, "b": 8.762, "c": 11.586, "beta": 104.15}, "sites": [["Cs", "4e", 0.0933, 0.232, 0.0726], ["Mo", "4e", 0.1977, 0.728, 0.2249], ["Mo", "4e", 0.382, 0.2424, 0.8867], ["P", "4e", 0.2954, 0.5844, 0.9888], ["P", "4e", 0.4781, 0.0788, 0.1655], ["O", "4e", 0.0504, 0.6381, 0.2258], ["O", "4e", 0.1594, 0.6138, 0.6381], ["O", "4e", 0.2086, 0.6718, 0.8797], ["O", "4e", 0.2174, 0.5972, 0.0874], ["O", "4e", 0.2346, 0.1566, 0.8214], ["O", "4e", 0.2948, 0.0855, 0.4602], ["O", "4e", 0.384, 0.6606, 0.2991], ["O", "4e", 0.3891, 0.1199, 0.25], ["O", "4e", 0.403, 0.124, 0.0401], ["O", "4e", 0.4347, 0.6525, 0.026], ["O", "4e", 0.4997, 0.5941, 0.6745]], "relaxed_in": "r²SCAN+U (U = 2.7 eV on Mo)", "starting_structure": "a measured one from the Crystallography Open Database"}, "ground_state": {"method": "r²SCAN+U", "program": "dft", "energy_above_hull_meV_per_atom": 0, "magnetic_order": "antiferromagnetic"}, "notes_on_the_results": {"notes": ["Electrons, whose edge lies at the zone-boundary point k = (0.5, 0, 0): 4.06 mₑ along c, 46.7 along b and 110 normal to the bc plane, with a harmonic mean of 10.8. Their density-of-states mass, with all bands and valleys, is 12.6 mₑ. At the edge's own wavevector, the next band of its spin lies 0.05 eV higher. Among the states within 0.1 eV of the edge, that vertical distance falls to zero.", "The valence band comes within 0.02 eV of its top at the zone-boundary point k = (0.5, 0, 0) too.", "Holes, whose edge lies at the zone-boundary point k = (0.5, 0, −0.5): 5.60 mₑ along b, 280 along c and over 3700 normal to the bc plane, with a harmonic mean of 16.4. Their band comes within 0.02 eV of that edge at the zone-boundary point k = (0.5, 0, 0), where the gap counts as direct. Their density-of-states mass, with all bands and valleys, is 10.4 mₑ. At the edge's own wavevector, the next band of its spin lies 0.15 eV lower. Among the states within 0.1 eV of the edge, that vertical distance falls to zero."], "on_the_method": {"known_error": "We have no test on magnets or on bands as narrow as its electrons' and holes', whose masses depend strongly on the functional and the U, and whose real carriers often hop as small polarons."}}, "run_times": {"this_property": ["r²SCAN+U single point with band energies, 8 runs (64 atoms, 48 k-points, spin-polarised): from 88 s (bands at 2 k-points) to 16 min (bands at 160 k-points) on 16 vCPUs (AMD EPYC), summing to 63 min.", "BoltzTraP2, band interpolation and Boltzmann transport (64 atoms, 20 bands, 202 irreducible k-points): 3 s on 4 vCPUs (AMD EPYC).", "Together these used 17 vCPU-hours."]}}